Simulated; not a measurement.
{"formula": "CaLaPt4Sn2", "space_group": "P-6m2", "property": "electric field gradients and quadrupole couplings", "method": {"name": "r²SCAN", "program": "dft", "known_error": "These runs use's own PAW data, which differ from the ground state's."}, "notes": ["The gradients are for atoms at rest. Vzz is the tensor's principal value of largest size. A coupling is the size of eQVzz/h, for the isotope's tabulated quadrupole moment Q (Stone, IAEA, INDC(NDS)-0833, 2021). A site's number counts its element's sites in the structure's order.", "Spin–orbit coupling is left out, which can move the gradients at and beside Pt and Sn. In our tests it moved some heavy elements' by next to nothing, and Bi's in Bi₂Se₃ by over half."], "caution": "Some of these results are doubtful; see the notes after them.", "structure": {"cell": {"a": 4.573, "c": 9.397}, "sites": [["Ca", "1a", 0, 0, 0], ["La", "1d", "1/3", "2/3", 0.5], ["Pt", "2g", 0, 0, 0.3252], ["Pt", "2h", "1/3", "2/3", 0.1654], ["Sn", "2i", "2/3", "1/3", 0.2367]], "relaxed_in": "r²SCAN", "starting_structure": "a calculated one from the Open Quantum Materials Database"}, "values": {"sites": {"Ca": {"Vzz_1e21_V_per_m2": -1.52, "asymmetry": 0.0, "isotope": "43Ca", "quadrupole_coupling_size_MHz": 1.49, "highest_NQR_line_MHz": 0.32}, "La": {"Vzz_1e21_V_per_m2": -8.37, "asymmetry": 0.0, "isotope": "139La", "quadrupole_coupling_size_MHz": 41.7, "highest_NQR_line_MHz": 8.94}, "Pt1": {"Vzz_1e21_V_per_m2": 2.95, "asymmetry": 0.0, "Vzz_axis": "along c (towards a neighbouring Ca)"}, "Pt2": {"Vzz_1e21_V_per_m2": 1.7, "asymmetry": 0.0, "Vzz_axis": "along c"}, "Sn": {"Vzz_1e21_V_per_m2": 15.3, "asymmetry": 0.0}}}, "ground_state": {"method": "r²SCAN", "program": "dft", "energy_above_hull_meV_per_atom": 87, "magnetic_order": "none"}, "notes_on_the_results": {"notes": ["At Pt2, a coarser mesh of k-points changes the gradient by 10%.", "By Löwdin's projections in the DFT code, Pt1's d orbitals hold 9.08 electrons, and dxy + dx²−y² − (dxz + dyz)/2 − dz² is −0.10, with z along the axis of Vzz; Pt2's d orbitals hold 9.13 electrons, and dxy + dx²−y² − (dxz + dyz)/2 − dz² is −0.11, with z along the axis of Vzz. These counts move charge from anions to cations, so they compare only between sites with like neighbours, and to about 0.03 electron. A positive imbalance makes Vzz more positive, but uneven p orbitals, which aren't counted, often outweigh it.", "The gradient at Pt1 and Pt2 is what is left of large parts that cancel.", "At Ca, La and Sn, a coarser mesh of k-points may change the gradient by up to a quarter, or by 0.04 × 10²¹ V/m² where it is small.", "We haven't compared a gradient at Pt1 and Pt2 with measurement, so the known error doesn't cover it."]}, "run_times": {"this_property": ["r²SCAN single point with electric field gradients (8 atoms, 2,916 k-points): 2.9 min on 4 vCPUs (Intel Xeon).", "r²SCAN single point with electric field gradients on a coarser k-mesh as a check (8 atoms, 1,372 k-points): 52 s on 4 vCPUs (Intel Xeon).", "r²SCAN single point (8 atoms, 726 k-points): 36 s on 4 vCPUs (AMD EPYC).", "Together these used 17 vCPU-minutes."]}}